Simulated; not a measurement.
{"formula": "C4H8N2O6U", "space_group": "C2/c", "property": "orbital make-up of the electronic states", "method": {"name": "r²SCAN+rVV10, with Löwdin's projections of the states", "program": "our DFT code", "known_error": "In our tests on 61 crystals, our DFT code and VASP agreed within 0.05 eV on a centre and 1 point on a share nine times in ten, but another choice of orbitals often changes a share by 10 to 60% of itself, and typically moves a centre by 0.1 eV, or by 0.3 for an early metal's d and 0.7 for a metal's p."}, "notes": ["Our DFT code projects the states on free atoms' orbitals, made orthogonal by Löwdin's method, and our own script averages over energy, so counts and shares are approximate.", "A shell's centre is the mean energy of the middle 80% of its filled states, over all its element's atoms, and its marks are the means around their 10% and 90% points. Its count includes its share of the bonds, so a formally empty shell has one too.", "Energies are from the valence-band top, and states are counted down to −12 eV. A shell may have gaps between its marks, so its centre is a mean and needn't be a level. Weight in a distant band can pull a mark far out, and the centre too.", "In reality the 5f states of U are much changed by spin–orbit coupling and by correlation, which are left out, so their figures are only a rough guide.", "The shares of the highest filled and the lowest empty state are means over any states that are degenerate with them. Those within 0.3 eV can differ, since a flatter band nearby can outweigh that state.", "The rest of the states lies in shells that aren't named, such as most elements' outer s, or in no orbital, as between the atoms. Most metals' empty p shells aren't projected on, so their neighbours' counts and shares take in part of that weight.", "The d shell of U is wide enough to take in part of the neighbours' states, so its weight in the filled states can be too high.", "The remaining notes are on the crystal's structure and ground state.", "The gap in r²SCAN+rVV10 is typically 20 to 30% too narrow, by our tests.", "With spin–orbit coupling a gap in r²SCAN+rVV10 is usually too narrow, so it needn't be nearer the real one than the gap without."], "caution": "Some of these results are doubtful; see the notes after them.", "structure": {"cell": {"a": 12.779, "b": 7.357, "c": 8.92, "beta": 103.95}, "sites": [["N", "8f", 0.2018, 0.0314, 0.3039], ["H", "8f", 0.0961, 0.5447, 0.1735], ["H", "8f", 0.1006, 0.3555, 0.2988], ["H", "8f", 0.1225, 0.4225, 0.8762], ["H", "8f", 0.241, 0.0939, 0.4037], ["U", "4a", 0, 0, 0], ["C", "8f", 0.1362, 0.4875, 0.2852], ["C", "8f", 0.2461, 0.0336, 0.6975], ["O", "8f", 0.0384, 0.2332, 1.0065], ["O", "8f", 0.0935, 0.0208, 0.2826], ["O", "8f", 0.1849, 0.1098, 0.5799]], "relaxed_in": "r²SCAN+rVV10", "starting_structure": "a measured one from the Crystallography Open Database"}, "values": {"filled_shells": {"N 2p": {"electrons_per_atom": 3.3, "centre_eV": -6.46, "lower_mark_eV": -10.8, "upper_mark_eV": -0.6}, "H 1s": {"electrons_per_atom": 0.6, "centre_eV": -5.54, "lower_mark_eV": -10.0, "upper_mark_eV": -3.3}, "U 6d": {"electrons_per_atom": 1.7, "centre_eV": -4.11, "lower_mark_eV": -7.5, "upper_mark_eV": -2.6}, "U 5f": {"electrons_per_atom": 2.6, "centre_eV": -2.43, "lower_mark_eV": -3.8, "upper_mark_eV": -1.1}, "C 2p": {"electrons_per_atom": 2.5, "centre_eV": -5.27, "lower_mark_eV": -7.6, "upper_mark_eV": -2.8}, "O 2p": {"electrons_per_atom": 4.4, "centre_eV": -3.51, "lower_mark_eV": -7.3, "upper_mark_eV": -1.0}}, "shares_within_0.3_eV_of_the_valence_band_top_percent": {"O 2p": 60, "N 2p": 23, "C 2p": 7, "U 5f": 5, "H 1s": 2, "U 6d": 1, "the rest": 2}, "shares_within_0.3_eV_of_the_conduction_band_bottom_percent": {"U 5f": 96, "O 2p": 3, "C 2p": 1, "the rest": 1}, "shares_of_the_highest_filled_state_percent": {"O 2p": 62, "N 2p": 24, "C 2p": 9, "H 1s": 2, "U 6d": 1, "the rest": 2}, "shares_of_the_lowest_empty_state_percent": {"U 5f": 99}}, "ground_state": {"method": "r²SCAN+rVV10", "program": "our DFT code", "energy_above_hull_meV_per_atom": 283, "magnetic_order": "none"}, "notes_on_the_results": {"notes": ["What a shell has below the lowest energy that is counted, as in the 2s bands of N, O and F, is left out, so its count can be short. That limit may run through a band here, so the marks and centres of N 2p may depend on it."]}, "run_times": {"this_property": ["Our DFT code, r²SCAN+rVV10 single point with density of states (42 atoms, 48 k-points, 567-point k-mesh for the density of states): 66 s on 16 vCPUs (AMD EPYC)."]}}